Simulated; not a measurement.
{"subject": "Segregation of Ti in place of Ni to the Σ3 (112)[1-10] symmetric tilt boundary of NiAl (CsCl type)", "series": ["Guests in place of Ni at the Σ3 (112)[1-10] symmetric tilt boundary of NiAl (CsCl type), in which the guest changes", "Ti in place of Ni at the grain boundaries of NiAl (CsCl type), in which the boundary changes"], "method": "Plane-wave PAW r²SCAN, at a cutoff of 480 eV, with no spin–orbit coupling, zero-point energy or entropy. The periodic cell has 176 sites and one guest for every 0.80 nm² of the boundary, 9.5 Å from its images. Its size is fixed, and its second boundary, whose atoms are held, is 13.0 Å away. The learned potential PET-MAD proposed forms at the boundary from 33 starts. r²SCAN relaxed 4 of those forms, mostly the likeliest to be lowest. The perfect crystal, in a cell of 128 sites, was searched likewise. Throughout, the perfect crystal included, the guest replaces one Ni atom. It may prefer another sort of site, which isn't compared here. A guest beside a vacancy wasn't tried, and a large one may lie lower there. Relaxations ran to 0.015 eV/Å, looser than the program's default, on 5 k-points with a Gaussian smearing of 0.25 eV. Each energy is a single point on 29 k-points, at a smearing of 0.15 eV, with a search for lower electronic states, extrapolated to no smearing. In those the program solves a few k-points and interpolates to the rest, which isn't its default, and the search's trials take a coarser mesh. The other cells' meshes are about as dense. The other methods are such single points on r²SCAN's lowest structures, scaled to their own volume of NiAl: PBEsol (360 eV, lengths × 0.9993) and RPBE (360 eV, lengths × 1.0186). Neighbours are an element's atoms up to 1.25 times as far as its nearest. A Bader charge is left out where the program warned that the basins are ill-defined. A segregation energy is a form's energy less that of the guest's lowest form in the perfect crystal, so a negative one means that the boundary binds it. Whether the guest would dissolve or precipitate isn't tested.", "known_errors": "In our tests on 6 cases in conducting compounds, twice the area moved the lowest segregation energy by 0.03 eV on average (3% of the mean size, and at most 0.05 eV), and the change in the work of separation by 0.02 eV on average (2% of the mean size, and at most 0.03 eV). Harder searches on other potentials found a form over 0.05 eV lower, in the bulk or at the boundary, in 1 of 20 random cases, and on the faces in 1 of 20. The wider cells were of NiAl, RuAl and TiN, the searches were in those, ZrN and TaN, and neither had a silicide or an antisite.", "lab_check": "Too few measurements could be compared to pass or fail our segregation energies in conducting compounds. Against the only one, a loosely measured free energy in NiAl, r²SCAN bound the guest too strongly, by 438% of the measured size.", "clean_boundary": {"method": "r²SCAN", "crystal": "CsCl type", "sigma": 3, "disorientation_deg": 60.0, "energy_J_m2": 0.427, "excess_volume_A": 0.12, "work_of_separation_J_m2": 3.9, "roomiest_hole_radius_A": 1.81, "roomiest_hole_radius_in_the_bulk_A": 1.6, "repeat_in_coincidence_cells": 1, "found_by": "A search of 1,011 trials on interatomic potentials, ranked by the learned PET-MAD, varied the grains' slide, the boundary's number of atoms and its repeat, at the crystal's composition. r²SCAN relaxed the lowest candidates, and this is the lowest of those that ended soundly, or the simplest that ties with it."}, "in_the_perfect_crystal": [{"form": "in place of Ni", "r²SCAN": {"site_without_the_guest": {"neighbours": "8 Al at a mean 2.48 Å and 6 Ni at a mean 2.86 Å", "Voronoi_volume_A3": 11.7}, "guest_to_neighbours_A": {"Al": [2.6, 2.6, 2.6, 2.6, 2.6, 2.6, 2.6, 2.6], "Ni": [2.83, 2.83, 2.83, 2.83, 2.84, 2.84]}, "guest_Voronoi_volume_A3": 12.9, "largest_move_of_the_host_A": 0.12, "guest_Bader_charge_e": 0.86, "guest_Hirshfeld_moment_muB": 0.91}, "PBEsol": {"guest_Hirshfeld_moment_muB": 0.0}, "RPBE": {"guest_Hirshfeld_moment_muB": 0.11}}], "at_the_boundary": [{"form": "in place of Ni, on the plane (the roomiest site)", "such_places_per_nm2": 4.98, "r²SCAN": {"site_without_the_guest": {"neighbours": "8 Al at a mean 2.52 Å and 6 Ni at a mean 2.88 Å", "Voronoi_volume_A3": 12.3}, "guest_to_neighbours_A": {"Al": [2.52, 2.63, 2.63, 2.67, 2.7, 2.7, 2.7, 2.7], "Ni": [2.72, 2.72, 2.72, 2.72, 3.0, 3.0]}, "guest_Voronoi_volume_A3": 13.3, "largest_move_of_the_host_A": 0.22, "guest_Bader_charge_e": 0.96, "guest_Hirshfeld_moment_muB": 0.0, "segregation_energy_eV": -0.67}, "PBEsol": {"guest_Hirshfeld_moment_muB": 0.0}, "RPBE": {"guest_Hirshfeld_moment_muB": 0.0}}, {"form": "in place of Ni, 1.3 Å from the plane", "such_places_per_nm2": 9.96, "r²SCAN": {"site_without_the_guest": {"neighbours": "7 Al at a mean 2.49 Å and 6 Ni at a mean 2.80 Å", "Voronoi_volume_A3": 12.0}, "guest_to_neighbours_A": {"Ni": [2.37, 2.7, 2.7, 2.89, 2.89], "Al": [2.58, 2.65, 2.65, 2.65, 2.66, 2.66, 2.73]}, "guest_Voronoi_volume_A3": 13.2, "largest_move_of_the_host_A": 0.19, "guest_Bader_charge_e": 1.02, "guest_Hirshfeld_moment_muB": 0.43, "segregation_energy_eV": -0.55}}, {"form": "in place of Ni, 2.4 Å from the plane", "such_places_per_nm2": 9.96, "r²SCAN": {"site_without_the_guest": {"neighbours": "8 Al at a mean 2.48 Å and 6 Ni at a mean 2.88 Å", "Voronoi_volume_A3": 11.8}, "guest_to_neighbours_A": {"Al": [2.57, 2.58, 2.58, 2.6, 2.61, 2.61, 2.63, 2.63], "Ni": [2.78, 2.78, 2.84, 2.87, 2.87, 2.88]}, "guest_Voronoi_volume_A3": 12.9, "largest_move_of_the_host_A": 0.14, "guest_Bader_charge_e": 0.88, "guest_Hirshfeld_moment_muB": 0.77, "segregation_energy_eV": -0.12}}, {"form": "in place of Ni, 3.6 Å from the plane (the tightest site)", "such_places_per_nm2": 9.96, "r²SCAN": {"site_without_the_guest": {"neighbours": "8 Al at a mean 2.47 Å and 6 Ni at a mean 2.86 Å", "Voronoi_volume_A3": 11.6}, "guest_to_neighbours_A": {"Al": [2.57, 2.58, 2.58, 2.59, 2.59, 2.59, 2.62, 2.62], "Ni": [2.78, 2.79, 2.79, 2.83, 2.88, 2.88]}, "guest_Voronoi_volume_A3": 12.8, "largest_move_of_the_host_A": 0.15, "guest_Hirshfeld_moment_muB": 0.86, "segregation_energy_eV": 0.07}}], "lowest_form": {"segregation_energy_eV": {"r²SCAN": -0.67, "PBEsol": -0.67, "RPBE": -0.61}, "agreement": "The methods agree on the sign. In r²SCAN, PBEsol and RPBE the boundary binds the guest. They span 0.06 eV, or 9% of the largest."}, "cohesion": {"method": "The cell is parted at a weak cut, though not the weakest, by 13 Å of vacuum, with a dipole correction, and relaxed. The change in the work of separation is the guest's energy on the faces less that in its lowest form at the boundary (Rice and Wang's measure), so a positive one strengthens it and a negative one embrittles it. This is ideal brittle parting, with no plasticity, and it matters only as far as the guest gathers there. r²SCAN relaxed 3 of the potential's forms on the faces.", "lab_check": "Too few measurements could be compared to pass or fail our changes to cohesion in conducting compounds. r²SCAN had the right sign for 0 of 2 guests that mechanical tests find to strengthen NiAl's boundaries, or for 2 of 2 with the guest left where the cut finds it. No other compound was checked.", "with_the_guest_in_its_lowest_form_on_or_just_under_either_face": {"form": "1.1 Å beyond the outermost plane of a face that ends in Al and Ni, with one Ni site left empty on the other face", "r²SCAN": {"site_without_the_guest": {"neighbours": "5 Al at a mean 2.41 Å and 3 Ni at a mean 2.73 Å"}, "guest_to_neighbours_A": {"Ni": [2.38, 2.44, 2.44], "Al": [2.83, 2.84, 2.85]}, "largest_move_of_the_host_A": 0.18, "guest_Bader_charge_e": 1.1, "guest_Hirshfeld_moment_muB": 0.97, "change_in_work_function_eV": -0.56, "segregation_energy_eV": -1.26}, "PBEsol": {"guest_Hirshfeld_moment_muB": 0.0}, "RPBE": {"guest_Hirshfeld_moment_muB": 0.3}, "change_in_work_of_separation_eV_per_guest": {"r²SCAN": -0.6, "PBEsol": -0.46, "RPBE": -0.18}, "at_this_coverage": {"r²SCAN": {"J_m2": -0.12, "percent_of_the_clean_work": -3.1}}, "agreement": "The methods agree on the sign. In r²SCAN, PBEsol and RPBE it lowers the work of this parting, which may not be the easiest. They span 0.42 eV, or 70% of the largest."}, "with_the_guest_left_where_that_cut_finds_it": "the same form"}, "structure": {"about": "The lowest form at the boundary, relaxed in r²SCAN, in Å, from the guest outwards. The boundary is normal to z.", "cell": [[8.1, 4.96, 0.0], [-8.1, 4.96, 0.0], [0.0, 0.0, 25.951]], "atoms": "Ti 0.00 0.00 0.00; Al 0.00 -2.52 0.00; Al 0.00 -0.65 2.55; Al 0.00 -0.64 -2.55; Al 0.00 2.67 0.00; Al 2.08 1.09 1.33; Al -2.08 1.09 -1.33; Al -2.08 1.09 1.33; Al 2.08 1.09 -1.33; Ni -1.96 -1.39 1.27; Ni -1.96 -1.39 -1.27; Ni 1.96 -1.39 1.27; Ni 1.97 -1.39 -1.27; Ni 0.00 1.84 2.37; Ni 0.00 1.84 -2.37; Ni 0.00 -3.11 2.41; Ni 0.00 -3.11 -2.41; Ni 4.06 0.22 0.00; Ni -4.06 0.22 0.00; Ni -2.04 0.21 -3.61; Ni 2.04 0.21 3.61; Ni -2.04 0.21 3.61; Ni 2.05 0.21 -3.61; Ni -2.04 3.57 1.27; Ni 2.04 3.57 1.26; Ni -2.04 3.58 -1.27; Ni 2.04 3.57 -1.27; Al -4.00 -2.25 0.00; Al 4.01 -2.25 0.00; Al -2.02 -2.27 3.59; Al 2.02 -2.27 3.59; Al -2.02 -2.27 -3.59; Al 2.02 -2.27 -3.59; Al -4.04 -0.60 2.39; Al -4.04 -0.60 -2.39; Al 4.04 -0.60 2.39; Al 4.04 -0.60 -2.39; Ni 0.00 -4.85 0.00; Al 0.00 1.04 4.76; Al 0.00 1.04 -4.76; Al -2.03 2.70 3.57; Al -2.03 2.70 -3.58; Al 2.04 2.70 3.57; Al 2.04 2.70 -3.58; Al 0.00 4.32 2.40; Al 0.00 4.32 -2.40; Ni 0.00 -1.47 4.82; Ni 0.00 -1.47 -4.82; Ni -4.08 1.90 -2.35; Ni -4.08 1.90 2.35; Ni 4.08 1.90 2.35; Ni 4.08 1.90 -2.35; Ni 0.00 3.49 4.73; Ni 0.00 3.49 -4.73; Al 0.00 -3.94 4.75; Al 0.00 -3.94 -4.75; Al 2.03 -0.62 5.93; Al -2.03 -0.62 5.93; Al -2.03 -0.62 -5.93; Al -6.08 1.03 -1.32; Al 2.03 -0.62 -5.93; Al 6.08 1.03 1.31; Al -6.08 1.03 1.31; Al 6.08 1.03 -1.32; Al -4.06 1.05 4.74; Al -4.06 1.05 -4.74; Al 4.06 1.05 4.74; Al 4.06 1.05 -4.74; Ni -4.04 -1.43 4.74; Ni -4.04 -1.43 -4.74; Ni 4.05 -1.43 4.74; Ni 4.05 -1.43 -4.74; Ni -2.03 1.85 5.90; Ni 2.03 1.85 5.90; Ni -2.03 1.85 -5.90; Ni 2.03 1.85 -5.90; Ni -2.02 -3.11 5.91; Ni 2.02 -3.11 5.91; Ni 2.02 -3.11 -5.91; Ni -2.02 -3.11 -5.91; Ni -6.08 0.20 3.59; Ni -6.08 0.20 -3.59; Ni 6.08 0.20 3.59; Ni 6.08 0.20 -3.59; Ni 0.00 0.22 7.11; Ni 0.00 0.22 -7.11; Al 0.00 -2.27 7.10; Al 0.00 -2.27 -7.10; Al 0.00 2.69 7.07; Al 0.00 2.69 -7.07; Ni -4.06 0.23 7.10; Ni 4.06 0.23 7.10; Ni -4.05 0.23 -7.10; Ni 4.06 0.23 -7.10; Al -4.05 -2.26 7.07; Al 4.05 -2.26 7.07; Al -4.05 -2.26 -7.07; Al 4.05 -2.26 -7.07; Al -6.08 -0.62 5.92; Al -6.08 -0.62 -5.92; Al 6.08 -0.62 5.92; Al 6.08 -0.62 -5.92; Ni 0.00 -4.74 7.11; Ni 0.00 -4.74 -7.11; Al -2.03 1.04 8.26; Al 2.03 1.04 8.26; Al -2.03 1.04 -8.26; Al 2.03 1.04 -8.26; Ni -2.03 -1.44 8.26; Ni 2.03 -1.44 8.26; Ni 2.03 -1.44 -8.26; Ni -2.03 -1.44 -8.26; Ni -2.02 3.52 8.25; Ni 2.02 3.52 8.25; Ni 2.02 3.52 -8.25; Ni -2.02 3.52 -8.25; Al 0.00 -0.63 9.43; Al 0.00 -0.63 -9.43; Ni 0.00 1.87 9.39; Ni 0.00 1.87 -9.39; Ni 0.00 -3.09 9.41; Ni 0.00 -3.09 -9.41; Al -4.05 -0.62 9.42; Al 4.05 -0.62 9.42; Al -4.05 -0.62 -9.42; Al 4.05 -0.62 -9.42; Al -6.07 1.04 8.26; Al -6.07 1.04 -8.26; Al 6.08 1.04 8.26; Al 6.08 1.04 -8.26; Al 0.00 4.33 9.42; Al 0.00 4.33 -9.42; Ni -4.05 1.87 9.40; Ni 4.05 1.87 9.40; Ni -4.05 1.87 -9.40; Ni 4.05 1.87 -9.40; Ni -2.03 0.19 10.63; Ni 2.03 0.19 10.62; Ni 2.03 0.19 -10.63; Ni -2.03 0.19 -10.63; Al 2.03 -2.28 10.60; Al -2.03 -2.28 10.60; Al 2.03 -2.28 -10.60; Al -2.03 -2.28 -10.60; Al 2.03 2.68 10.59; Al -2.02 2.68 10.60; Al -2.02 2.68 -10.60; Al 2.03 2.68 -10.60; Al 0.00 1.02 11.67; Al 0.00 1.02 -11.67; Ni 0.00 -1.49 11.72; Ni 0.00 -1.49 -11.72; Ni 0.00 3.47 11.72; Ni 0.00 3.47 -11.72; Ni -6.07 0.19 10.63; Ni 6.08 0.19 10.63; Ni -6.07 0.19 -10.63; Ni 6.08 0.19 -10.63; Al 0.00 -3.94 11.67; Al 0.00 -3.94 -11.67; Al -4.05 1.02 11.67; Al 4.05 1.02 11.67; Al -4.05 1.02 -11.67; Al 4.05 1.02 -11.67; Ni -4.05 -1.49 11.72; Ni 4.05 -1.49 11.72; Ni -4.05 -1.49 -11.72; Ni 4.05 -1.49 -11.72; Al -2.02 -0.62 12.98; Al 2.03 -0.62 12.98; Ni -2.02 1.86 12.98; Ni 2.03 1.86 12.98; Ni -2.02 -3.10 12.98; Ni 2.03 -3.10 12.98; Al -6.07 -0.62 12.98; Al 6.08 -0.62 12.98"}, "run_times": ["relaxations with the learned potential PET-MAD, which propose the guest's sites, 3 runs (128 to 176 atoms): 117 to 201 s each on 16 vCPUs (AMD EPYC).", "r²SCAN relaxation, 10 runs (128 to 176 atoms): 86 to 477 s each on 8 vCPUs (AMD EPYC).", "r²SCAN single point, with a search for lower electronic states, in the DFT code, 11 runs (128 to 176 atoms): 30 to 108 s each on one H200.", "PBEsol stresses of the perfect crystal, for its lattice, in the DFT code (2 atoms): 5 s on 16 vCPUs (AMD EPYC).", "PBEsol single point, with a search for lower electronic states, in the DFT code, 3 runs (128 to 176 atoms): 24 to 38 s each on one H200.", "PBEsol single point, with a search for lower electronic states, in the DFT code, 3 runs (128 to 176 atoms): 56 to 456 s each on 16 vCPUs (AMD EPYC).", "RPBE stresses of the perfect crystal, for its lattice, in the DFT code (2 atoms): 7 s on 16 vCPUs (AMD EPYC).", "RPBE single point, with a search for lower electronic states, in the DFT code, 3 runs (128 to 176 atoms): 29 to 37 s each on one H200.", "RPBE single point, with a search for lower electronic states, in the DFT code, 3 runs (128 to 176 atoms): 88 to 394 s each on 16 vCPUs (AMD EPYC).", "r²SCAN relaxation, 7 runs (176 atoms): 12 to 42 s each on one H200.", "r²SCAN single point, with a search for lower electronic states, in the DFT code, 2 runs (176 atoms): 50 to 69 s each on one H100."]}